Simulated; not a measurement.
{"formula": "KFe2PdBr8", "space_group": "Cm", "property": "relaxed structure and formation energy", "method": {"name": "r²SCAN+U+rVV10 (U = 2.5 eV on Fe)", "program": "dft", "known_error": "On oxides and halides with a U in our tests, it missed measured formation enthalpies by 0.03 eV per atom and volumes by 2% on average. Its competing phases and elements may have used any of our builds. Put on one zero, their energies agreed within 0.13 meV per atom in nine of ten, but about one magnetic run in fifty ended in another state."}, "notes": ["A learned potential took the relaxation's first steps, and DFT finished it. No distortion of lower symmetry was looked for, except any that an order of spins or orbitals brings, so the crystal may be unstable against one.", "The hull is built from a list of measured and predicted phases of these elements, in the same method. Most of those were relaxed by a learned potential and then loosely by DFT, which in a few left the potential's cell as it was.", "The energies of the metals with a U, and of O₂, F₂ and Cl₂, each have a shift that is fitted to measured formation enthalpies.", "A label such as Fe1 counts that element's sites, in the structure's order.", "Our list of phases has no other structure of this formula, so none was compared.", "r²SCAN+U+rVV10 can choose the wrong magnetic order, or give one to a crystal that really has none.", "With a U, an order of the d orbitals can distort a crystal far more than it really does."], "caution": "Some of these results are doubtful; see the notes after them.", "structure": {"cell": {"a": 10.621, "b": 7.455, "c": 9.216, "beta": 96.94}, "sites": [["K", "2a", 0, 0, 0], ["Fe", "2a", 0.3631, 0, 0.7228], ["Fe", "2a", 0.6059, 0, 0.292], ["Pd", "2a", 0.9935, 0, 0.508], ["Br", "2a", 0.2339, 0, 0.4867], ["Br", "2a", 0.3079, 0, 0.9666], ["Br", "2a", 0.6863, 0, 0.0676], ["Br", "2a", 0.7474, 0, 0.5093], ["Br", "4b", 0.0185, 0.2462, 0.7117], ["Br", "4b", 0.4679, 0.2524, 0.2975]], "relaxed_in": "r²SCAN+U+rVV10 (U = 2.5 eV on Fe)", "before_relaxation": {"source": "a calculated one from the Alexandria database", "space_group": "C2/m", "cell": {"a": 10.883, "b": 7.691, "c": 9.648, "beta": 96.44}, "sites": [["K", "2a", 0, 0, 0], ["Fe", "4i", 0.3792, 0, 0.7199], ["Pd", "2c", 0, 0, 0.5], ["Br", "4i", 0.2358, 0, 0.5143], ["Br", "4i", 0.3012, 0, 0.9371], ["Br", "8j", 0.0084, 0.2521, 0.706]]}}, "values": {"formation_energy_eV_per_atom": -0.791, "energy_above_hull_meV_per_atom": 96, "band_gap_eV": 0.73, "gap_is_direct": false, "least_direct_gap_eV": 0.78, "density_g_per_cm3": 4.11, "volume_Å3_per_atom": 30.18, "magnetic_order": "ferrimagnetic", "kind_of_order_is_decided_in_this_method": true, "net_moment_μB_per_formula_unit": 7.0, "dimensions_of_bonding": 3, "is_polar": true, "nearest_neighbours_Å": {"Fe–Br": 2.33, "Pd–Br": 2.58, "K–Br": 3.25}, "neighbours": {"K": "6 Br at 3.25 to 3.46 Å", "Fe1": "4 Br (1 at 2.39, 1 at 2.43 and 2 at 2.52 Å) [FeBr₄ tetrahedron, angles 97 to 132°]", "Fe2": "4 Br (1 at 2.33, 1 at 2.35 and 2 at 2.39 Å) [FeBr₄ tetrahedron, angles 104 to 119°]", "Pd": "6 Br at 2.58 to 2.67 Å [PdBr₆ octahedron]", "Br1 and Br4": "1 Fe at 2.35 to 2.43 Å and 1 Pd at 2.58 to 2.61 Å (Fe–Br–Pd 113 to 122°)", "Br2 and Br3": "1 Fe at 2.33 to 2.39 Å and 1 K at 3.32 to 3.46 Å", "Br5 and Br6": "1 Fe at 2.39 to 2.52 Å, 1 Pd at 2.62 to 2.67 Å (Fe–Br–Pd 123°) and 1 K at 3.25 to 3.36 Å"}, "lowest_mixture_of_other_formulas": [{"formula": "FeBr2", "space_group": "P-3m1", "share_of_atoms": 0.5, "formation_energy_eV_per_atom": -0.838, "structure_is_from": "the Materials Project"}, {"formula": "K2PdBr6", "space_group": "P4/mnc", "share_of_atoms": 0.375, "formation_energy_eV_per_atom": -1.112, "structure_is_by_analogy": true}, {"formula": "PdBr2", "space_group": "P2_1/c", "share_of_atoms": 0.125, "formation_energy_eV_per_atom": -0.4, "structure_is_by_analogy": true}], "energy_above_that_mixture_meV_per_atom": 96}, "notes_on_the_results": {"notes": ["The crystal's relaxation began in space group C2/m with 12 atoms in the primitive cell, and didn't keep that symmetry.", "Through its 4 Br, each Fe shares corners with 3 Pd. Through its 6 Br, Pd shares corners with 6 Fe. That count leaves out K.", "The formation energy is relative to bcc K, Fe's fitted energy, fcc Pd (ferromagnetic in r²SCAN+rVV10, unlike the real metal; the moments lower that metal by about 10 meV per Pd atom) and solid Br₂.", "Occupations of the d shells' natural orbitals, out of 1 for each spin, with U = 2.5 eV on Fe: Fe2, majority 1.00 × 4, 0.99 and minority 0.30 × 2, 0.24, 0.14, 0.12; Fe1, majority 1.00 × 3, 0.99 × 2 and minority 0.99, 0.14, 0.08, 0.07, 0.05.", "The electrons with a U may settle in several states, and this is the lowest that a search found in this cell. The orbitals with a U have less symmetry than the starting structure, and the atoms were free to follow.", "The band gap runs from the top of the valence bands at a point near k = (0, 0.6, 0.5) in the minority spin to the bottom of the conduction bands at a point near k = (0.07, 0.47, 0.49) in the other. At their nearest, the two edges' k-points lie 0.12 Å⁻¹ apart. The least direct gap within one spin lies at a point near k = (0, 0.6, 0.5). Here k is in the reciprocal axes of the conventional cell.", "The crystal has moments on Pd, which has no U, and in our tests on such compounds the gap in r²SCAN+U+rVV10 was typically a third of HSE06's."]}, "run_times": {"relaxation_and_ground_state": ["The learned potential PET-OMat, first guess at the structure, which DFT may not use (12 atoms): 11 s on 4 vCPUs (Intel Xeon).", "r²SCAN+U+rVV10 single point, 7 runs (12 atoms): from 21 s to 71 s (both of those: 18 k-points, spin-polarised, light settings) on 4 vCPUs (Intel Xeon), summing to 5.3 min.", "r²SCAN+U+rVV10 single point, 26 runs (spin-polarised): from 26 s (12 atoms, 60 k-points, light settings) to 4.8 min (12 atoms, 120 k-points) on 16 vCPUs, summing to 37 min.", "r²SCAN+U+rVV10 search for the lowest filling of the orbitals, 3 runs (12 atoms, 9 k-points, spin-polarised, light settings): 2.2 to 5.8 min each on 4 vCPUs (Intel Xeon), summing to 11 min.", "r²SCAN+U+rVV10 single point (12 atoms, 30 k-points, spin-polarised): 6.2 min on 4 vCPUs (Intel Xeon).", "r²SCAN+U+rVV10 single point (12 atoms, 64 k-points, spin-polarised, light settings): 55 s on 16 vCPUs (AMD EPYC).", "r²SCAN+U+rVV10 relaxation, 3 runs (spin-polarised): from 15 s (12 atoms, 64 k-points, 2 steps) to 3.8 min (24 atoms, 60 k-points, 5 steps) on 16 vCPUs (Intel Xeon), summing to 5.7 min.", "r²SCAN+U+rVV10 single point with band energies, 4 runs (12 atoms, 120 k-points, spin-polarised): from 20 s (bands at 42 k-points) to 74 s (bands at 119 k-points) on 16 vCPUs, summing to 2.5 min.", "Together these used 14 vCPU-hours."]}}